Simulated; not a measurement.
{"formula": "CdBr", "space_group": "C2/m", "property": "effective masses", "method": {"name": "r²SCAN+rVV10 without spin–orbit coupling or phonons, as the bare bands' conductivity masses, averaged over each edge's carriers at 300 K", "program": "The DFT code and BoltzTraP2 26.3.1", "known_error": "In our tests against HSE06 with spin–orbit coupling, r²SCAN's mean masses were 8% off for the electrons of 12 semiconductors and 13% off for the holes of nine, which were mostly too light."}, "notes": ["The layers lie in the ab plane.", "A carrier's mass is the harmonic mean over directions.", "The distance to the next band is the least at one k-point, among the states within 0.1 eV of the edge.", "Coordinates of k are in the reciprocal axes of the conventional cell.", "The remaining notes are on the crystal's structure and ground state.", "The gap of a halide in r²SCAN+rVV10 is typically 25 to 35% too narrow, by our tests."], "caution": "Some of these results are doubtful; see the notes after them.", "values": {"electron_mass_mₑ": 0.55, "electron_masses_by_direction_mₑ": {"at 11° from a": 0.42, "along b": 0.53, "at 11° from the normal to the ab plane": 0.83}, "electron_mass_within_layers_mₑ": 0.47, "electron_density_of_states_mass_mₑ": 0.88, "effective_density_of_conduction_states_at_300_K_per_cm3": 2.1e+19, "conduction_bottom_at": "near k = (0.8, 0, −0.05)", "distance_to_the_next_conduction_band_eV": 2.13, "hole_mass_mₑ": 1.9, "hole_masses_by_direction_mₑ": {"at 9° from a": 1.1, "along b": 2.3, "at 9° from the normal to the ab plane": 3.8}, "hole_mass_within_layers_mₑ": 1.5, "hole_density_of_states_mass_mₑ": 7.9, "effective_density_of_valence_states_at_300_K_per_cm3": 5.6e+20, "valence_top_at": "near k = (1.02, 0.2, −0.48)", "distance_to_the_next_valence_band_eV": 1.32}, "structure": {"cell": {"a": 12.391, "b": 4.026, "c": 5.086, "beta": 112.9}, "sites": [["Cd", "4i", 0.1001, 0, 0.4657], ["Br", "4i", 0.336, 0, 0.8338]], "relaxed_in": "r²SCAN+rVV10", "starting_structure": "a calculated one from the Alexandria database"}, "ground_state": {"method": "r²SCAN+rVV10", "program": "dft", "energy_above_hull_meV_per_atom": 63, "magnetic_order": "none"}, "notes_on_the_results": {"notes": ["HSE06 puts the valence top at zone-boundary point k = (0.5, 0.5, 0), so the holes' masses may differ from these.", "The remaining notes are on the crystal's structure and ground state.", "The crystal's relaxation began in space group P-1 with 4 atoms in the primitive cell, and ended within 0.03 Å of the higher symmetry of space group C2/m."]}, "run_times": {"this_property": ["r²SCAN+rVV10 single point with band energies, 4 runs (4 atoms, 84 k-points): from 6 s (bands at 2 k-points) to 10 s (bands at 246 k-points) on 4 vCPUs (Intel Xeon), summing to 33 s.", "r²SCAN+rVV10 single point with band energies, 2 runs (4 atoms, 84 k-points, bands at 320 k-points): 7 to 12 s each on 16 vCPUs (Intel Xeon).", "BoltzTraP2, band interpolation and Boltzmann transport (4 atoms, 2 bands, 751 irreducible k-points): 18 s on 4 vCPUs (Intel Xeon).", "Together these used 8.5 vCPU-minutes."]}}